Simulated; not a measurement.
{"material": "CuZn(110) on TaC(001) (rock salt structure)", "family": "metal films on conducting carbides and nitrides", "design": {"metal": "CuZn(110)", "substrate": "TaC(001)"}, "interface": "CuZn(110) on TaC(001) (rock salt structure)", "metal_structure": "caesium chloride", "model": "A clean film on a clean face, at 0 K. It is strained to a common cell with at least six of its atoms to a layer, and never to a smaller one or a multiple of that, even where the two lattices match, so it usually meets the face at many different sites. The work of adhesion is the work to part them, or twice the metal's surface energy if that is less. The contact angle follows from it by the Young–Dupré equation.", "method": "r²SCAN+rVV10 with PAW at 450 eV, in the DFT code. The learned potential PET-MAD searched for the face's reconstruction and the film's placing, and DFT relaxed the lowest that it found, with the ceramic's lower half held and the film's outer layers rigid. There is no dipole correction. Each material's crystal and surface energy, and an insulator's band edges, were calculated once beforehand, and aren't among this design's timed runs.", "check_against_measurements": {"summary": "The work of adhesion was compared with published wetting, mostly read at second hand (Samsonov 1980, Xiao 1996, Nicholas 1998, Frage 2002, and others). Nearly all is of liquid drops, whose works were divided by 0.78, the median ratio of the liquids' measured tensions to the calculated surface energies. Only six pairs on these crystals were scored, too few for a verdict. Changes between Ag, Cu, Co and Ni on TiN were 0.89 J/m² off, against 1.68 for predicting none. The one change of substrate was 2.7 J/m² off, against a single doubtful angle for Co on ZrN, so the least change is supported only for a change of metal. On TiN and TiC, Ag, Cu, Co and Sn came out 0.5 to 1.2 J/m² too high. Pairs that reacted in the laboratory or were disputed were left out, though some are allowed here, such as Co on TiC. The angle was not scored, and the height is unchecked. Those six are all on the rock salt structure. Two that were found later, Cu on Mo₂C and Ag on Ti₂SnC, were missed by 0.1 and 0.2 J/m². The second was calculated to wet fully, so its value is just twice silver's surface energy. The other structures are unchecked, as are films of Sb, Bi and compounds.", "properties": {"work of adhesion": {"bar": "missed, with an error in a change of 1.30 J/m² where at most 0.45 was allowed, on 4 independent changes where 8 were needed", "least_change_taken_as_resolved": "1.5 J/m²"}}}, "warnings": ["The film is perfectly ordered, and none of its elements is let gather at a face. Its contact angle is only formal."], "work_of_adhesion_J_per_m2": 1.94, "work_to_part_J_per_m2": 1.94, "work_to_part_before_sides_relax_J_per_m2": 2.52, "work_to_part_by_PET_MAD_J_per_m2": 1.41, "given_back_as_sides_relax_J_per_m2": {"film": 0.33, "ceramic": 0.25}, "contact_angle_degrees": 78, "metal_surface_energy_J_per_m2": 1.61, "ceramic_surface_energy_mean_of_both_faces_J_per_m2": 2.14, "first_layer_above_highest_ceramic_atom_angstrom": 2.3, "first_layer_to_nearest_ceramic_atom": {"Cu–C": {"least_angstrom": 2.16, "mean_angstrom": 2.47, "film_atoms": 5, "film_atoms_near_the_least": 4, "near_means_within_angstrom": 0.35}, "Cu–Ta": {"least_angstrom": 2.67, "mean_angstrom": 2.71, "film_atoms": 5, "film_atoms_near_the_least": 5, "near_means_within_angstrom": 0.35}, "Zn–C": {"least_angstrom": 2.34, "mean_angstrom": 2.77, "film_atoms": 5, "film_atoms_near_the_least": 2, "near_means_within_angstrom": 0.35}, "Zn–Ta": {"least_angstrom": 2.78, "mean_angstrom": 2.87, "film_atoms": 5, "film_atoms_near_the_least": 5, "near_means_within_angstrom": 0.35}}, "in_the_top_angstrom_of_a_cell_of_the_bare_face": "1 C and 1 Ta", "area_angstrom2": 59.5, "film_principal_strains": [0.0281, -0.0307], "angle_as_laid_between_film_shortest_in_plane_bond_and_face_shortest_repeat_degrees": 7.1, "k_mesh": [4, 3, 1], "crystals": ["CuZn is indexed in Pm-3m, with a = 2.906 Å, as DFT relaxed it. It started from the Crystallography Open Database's entry 9008814, which PET-MAD relaxed first."], "structure_relaxed_by_PET_MAD": {"cell_angstrom": [[3.15, 6.299, 0.0], [-6.299, 6.299, 0.0], [0.0, 0.0, 26.399]], "elements": ["C", "C", "C", "C", "C", "C", "Ta", "Ta", "Ta", "Ta", "Ta", "Ta", "C", "C", "C", "C", "C", "C", "Ta", "Ta", "Ta", "Ta", "Ta", "Ta", "C", "C", "C", "C", "C", "C", "Ta", "Ta", "Ta", "Ta", "Ta", "Ta", "C", "C", "C", "C", "C", "C", "Ta", "Ta", "Ta", "Ta", "Ta", "Ta", "Zn", "Zn", "Zn", "Zn", "Zn", "Cu", "Cu", "Cu", "Cu", "Cu", "Zn", "Zn", "Zn", "Zn", "Zn", "Cu", "Cu", "Cu", "Cu", "Cu", "Zn", "Zn", "Zn", "Zn", "Zn", "Cu", "Cu", "Cu", "Cu", "Cu", "Zn", "Zn", "Zn", "Zn", "Zn", "Cu", "Cu", "Cu", "Cu", "Cu"], "positions_angstrom": [[-1.576, 4.724, 5.5], [-1.576, 7.873, 5.5], [-1.576, 11.023, 5.5], [-4.726, 7.873, 5.5], [1.574, 4.724, 5.5], [1.574, 7.873, 5.5], [-0.001, 9.448, 5.703], [-3.15, 6.298, 5.703], [-3.15, 9.448, 5.703], [3.149, 6.298, 5.703], [-0.001, 3.149, 5.703], [-0.001, 6.298, 5.703], [-3.15, 3.15, 7.799], [-3.15, 6.299, 7.799], [-3.15, 9.449, 7.799], [0.0, 0.0, 7.799], [0.0, 3.15, 7.799], [0.0, 6.299, 7.799], [-1.575, 4.724, 7.799], [-1.575, 7.874, 7.799], [-4.724, 4.724, 7.799], [-4.724, 7.874, 7.799], [1.575, 4.724, 7.799], [-1.575, 1.575, 7.799], [-1.575, 4.726, 10.09], [-1.57, 7.871, 10.058], [-4.731, 4.726, 10.033], [-4.724, 7.875, 10.03], [1.582, 4.725, 10.031], [-1.579, 1.582, 10.059], [-3.148, 3.149, 10.011], [-3.138, 6.289, 9.99], [-3.14, 9.435, 9.986], [-0.009, 0.018, 9.986], [-0.01, 3.164, 9.991], [0.0, 6.304, 10.011], [-0.016, 9.453, 12.386], [-3.161, 6.292, 12.273], [-3.159, 9.439, 12.361], [3.16, 6.316, 12.352], [0.012, 3.166, 12.275], [0.017, 6.301, 12.392], [-1.576, 4.727, 12.227], [-1.584, 7.882, 12.189], [-1.593, 11.039, 12.144], [-4.726, 7.879, 12.142], [1.594, 4.717, 12.142], [1.585, 7.87, 12.193], [-3.14, 11.02, 14.678], [-4.972, 14.754, 14.899], [-6.79, 18.69, 14.454], [-2.655, 15.968, 14.454], [-7.601, 13.632, 14.905], [-3.39, 8.647, 14.413], [-5.564, 12.29, 14.422], [-6.996, 16.072, 14.418], [-2.902, 13.389, 14.418], [-4.713, 17.345, 14.984], [-8.576, 15.558, 16.665], [-4.14, 13.029, 16.687], [-6.135, 16.786, 16.798], [-1.648, 14.308, 16.549], [-6.594, 11.882, 16.811], [-4.498, 10.492, 16.688], [-6.355, 14.354, 16.871], [-1.951, 11.843, 16.703], [-3.79, 15.675, 16.818], [-5.81, 19.283, 16.801], [-3.089, 10.921, 18.844], [-4.979, 14.7, 18.844], [-6.868, 18.48, 18.844], [-2.459, 15.96, 18.844], [-7.498, 13.44, 18.844], [-3.404, 8.401, 18.844], [-5.294, 12.18, 18.844], [-7.184, 15.96, 18.844], [-2.774, 13.44, 18.844], [-4.664, 17.22, 18.844], [-8.443, 15.33, 20.898], [-4.034, 12.81, 20.898], [-5.924, 16.59, 20.898], [-1.514, 14.07, 20.898], [-6.554, 11.551, 20.898], [-4.349, 10.291, 20.899], [-6.239, 14.07, 20.899], [-1.829, 11.551, 20.899], [-3.719, 15.33, 20.899], [-5.609, 19.11, 20.899]]}, "structure_relaxed_by_DFT": {"cell_angstrom": [[3.15, 6.299, 0.0], [-6.299, 6.299, 0.0], [0.0, 0.0, 26.399]], "elements": ["C", "C", "C", "C", "C", "C", "Ta", "Ta", "Ta", "Ta", "Ta", "Ta", "C", "C", "C", "C", "C", "C", "Ta", "Ta", "Ta", "Ta", "Ta", "Ta", "C", "C", "C", "C", "C", "C", "Ta", "Ta", "Ta", "Ta", "Ta", "Ta", "C", "C", "C", "C", "C", "C", "Ta", "Ta", "Ta", "Ta", "Ta", "Ta", "Zn", "Zn", "Zn", "Zn", "Zn", "Cu", "Cu", "Cu", "Cu", "Cu", "Zn", "Zn", "Zn", "Zn", "Zn", "Cu", "Cu", "Cu", "Cu", "Cu", "Zn", "Zn", "Zn", "Zn", "Zn", "Cu", "Cu", "Cu", "Cu", "Cu", "Zn", "Zn", "Zn", "Zn", "Zn", "Cu", "Cu", "Cu", "Cu", "Cu"], "positions_angstrom": [[-1.576, 4.724, 5.5], [-1.576, 7.873, 5.5], [-1.576, 11.023, 5.5], [-4.726, 7.873, 5.5], [1.574, 4.724, 5.5], [1.574, 7.873, 5.5], [-0.001, 9.448, 5.703], [-3.15, 6.298, 5.703], [-3.15, 9.448, 5.703], [3.149, 6.298, 5.703], [-0.001, 3.149, 5.703], [-0.001, 6.298, 5.703], [-3.15, 3.15, 7.799], [-3.15, 6.299, 7.799], [-3.15, 9.449, 7.799], [0.0, 0.0, 7.799], [0.0, 3.15, 7.799], [0.0, 6.299, 7.799], [-1.575, 4.724, 7.799], [-1.575, 7.874, 7.799], [-4.724, 4.724, 7.799], [-4.724, 7.874, 7.799], [1.575, 4.724, 7.799], [-1.575, 1.575, 7.799], [-1.576, 4.725, 10.092], [-1.572, 7.876, 10.051], [-4.722, 4.726, 10.031], [-4.725, 7.875, 10.015], [1.571, 4.724, 10.029], [-1.579, 1.575, 10.046], [-3.143, 3.155, 9.99], [-3.135, 6.272, 9.979], [-3.139, 9.447, 9.97], [-0.013, 0.003, 9.971], [-0.018, 3.178, 9.979], [-0.008, 6.296, 9.991], [-0.024, 9.447, 12.296], [-3.162, 6.282, 12.227], [-3.158, 9.423, 12.268], [3.155, 6.326, 12.28], [0.009, 3.173, 12.226], [0.023, 6.306, 12.284], [-1.578, 4.724, 12.281], [-1.597, 7.894, 12.193], [-1.613, 11.055, 12.165], [-4.728, 7.874, 12.138], [1.61, 4.698, 12.162], [1.6, 7.857, 12.189], [-3.168, 11.063, 14.744], [-4.973, 14.77, 14.886], [-6.841, 18.694, 14.503], [-2.639, 16.027, 14.5], [-7.649, 13.665, 14.912], [-3.404, 8.69, 14.375], [-5.649, 12.34, 14.329], [-6.993, 16.076, 14.367], [-2.911, 13.433, 14.409], [-4.738, 17.366, 14.949], [-8.558, 15.544, 16.639], [-4.152, 13.01, 16.652], [-6.146, 16.766, 16.763], [-1.635, 14.295, 16.53], [-6.574, 11.861, 16.765], [-4.467, 10.456, 16.745], [-6.346, 14.333, 16.852], [-1.966, 11.848, 16.742], [-3.796, 15.666, 16.804], [-5.791, 19.249, 16.805], [-3.077, 10.891, 18.82], [-4.967, 14.671, 18.82], [-6.857, 18.45, 18.82], [-2.447, 15.931, 18.82], [-7.487, 13.411, 18.82], [-3.392, 8.372, 18.82], [-5.282, 12.151, 18.82], [-7.172, 15.931, 18.82], [-2.762, 13.411, 18.82], [-4.652, 17.19, 18.82], [-8.432, 15.301, 20.875], [-4.022, 12.781, 20.875], [-5.912, 16.56, 20.875], [-1.502, 14.041, 20.875], [-6.542, 11.521, 20.875], [-4.337, 10.261, 20.875], [-6.227, 14.041, 20.875], [-1.817, 11.521, 20.875], [-3.707, 15.301, 20.875], [-5.597, 19.08, 20.875]]}, "run_times": ["search of a film's placings with PET-MAD (88 atoms): 58 s on 16 vCPUs (AMD EPYC).", "r²SCAN+rVV10 relaxation of a slab, 5 runs (40 to 88 atoms): 60 to 258 s each on 16 vCPUs (AMD EPYC, Intel Xeon)."]}